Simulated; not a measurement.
{"title": "SnF₂ leaving (*Si)₂SnF₂, on Si(100)-(2×1), with one F on each dimer atom (after 1 F₂)", "sort": "desorption of a product", "process": "chemical etching, by neutral molecules or atoms in a vacuum, with no ions, light or solvent", "equation": "(*Si)₂SnF₂ → the surface without it + SnF₂(g)", "notation": "A star marks an atom that is bound to the rest of the solid, a dot a dangling bond, and (g) one molecule or atom in the gas.", "surface": "Si(100)-(2×1), with one F on each dimer atom. Sn took the place of the reacting Si atom. The surface had already been through (*Si)₂(*SiF)SnF + F₂(g) → (*Si)₂SnF₂ + *SiF₂. Each earlier step gave the lowest such product that a search found, whatever its barrier.", "series": [{"series": "A surface atom desorbs with its end groups (the surface: Si(100)-(2×1), with one F on each dimer atom; the site: 1; the atom's end groups: F₂; the atom's bonds to the solid: 2; the earlier steps: 1 × F₂; what leaves with it: F₂)", "what_changes": "the reacting element", "here": "Sn"}, {"series": "A surface atom desorbs with its end groups (the surface: Si(100)-(2×1), with one X on each dimer atom; the site: 1; the atom's end groups: X₂; the atom's bonds to the solid: 2; the earlier steps: 1 × X₂; the reacting element: Sn; what leaves with it: X₂)", "what_changes": "the halogen X", "here": "F"}], "method": {"slab": "The slab was cut from the bulk crystal, with 7 atomic layers and an H-capped back. The lowest 2 layers and their H are held. For this record DFT relaxed all but the 32 held atoms of the slab's 82 (SnSi₅₅H₁₆F₁₀), in a periodic cell of 10.87 by 10.87 Å at 90° (1.18 nm²) that is 25 Å high. The cell's sides and the held atoms' places were set beforehand, with our DFT code, another plane-wave PAW code.", "dft": "Plane-wave PAW DFT in VASP 6.6.1, with a cutoff of 500 eV, a 2×2 mesh of k-points shifted from Γ by 0.5 and 0.5 of a step, Gaussian smearing of 0.01 eV and a dipole correction. Each gas is one molecule in a box, at the same cutoff. The PAW datasets are VASP's F_GW_new, H_GW, Si and Sn_d, whose projectors are applied in real space on slabs. Structures were converged on r²SCAN+rVV10's own forces, to 0.03 eV/Å unless a doubt says otherwise, by our optimiser, in which a learned potential only chooses the next point. Each energy is then a single point from a fresh start, with its total moment held at a whole number. Where a closed shell on a slab had orbitals that polarise easily, or a narrow gap, a start with opposed moments was tried too, and a triplet if that won, if the gap was narrow or, in r²SCAN+rVV10, if one atom had filled and empty levels close together. A molecule with a small gap was tried at other total moments. Other methods began from r²SCAN+rVV10's moments, and on a slab kept an open shell's total. The lowest state is given, and that search can miss a lower one. The values in HSE06-D3(BJ), rev-vdW-DF2 and RPBE are such single points on r²SCAN+rVV10's structures, and not those methods' own minima or saddles. RPBE has no dispersion term, so can put a state that dispersion binds, as it does a large adsorbed molecule, far too high. Short launches in RPBE start each run, seed its spins, and print the charges of r²SCAN+rVV10's orbitals, which they then hold still. Their energies and forces, of which VASP can warn, aren't used. HSE06's exact exchange is on VASP's coarser grid (PRECFOCK = Fast), which by an estimate puts about 1% of such cases off by 0.02 to 0.05 eV, or over 10% of a small value.", "search": "Paths were searched with the potential PET-MAD (PET-MAD-S 1.6, learned from r²SCAN without spin), with D3(BJ) added. From 2 choices of reacting atoms it relaxed 291 poses with the bonds half made, tried to climb from 15 of them to saddles, and drove the bonds from 78 other starts, and found 2 paths, repeats included. The choices were of these sorts: directly; with its two neighbours drawn together. 2 of the lowest paths were then tried in DFT. The record gives the lowest, preferring those without side reactions. Each saddle has a negative curvature in DFT, and was followed down on both sides. A lower path, or another reaction altogether, may exist. Beside those counts, a second search from 24 new starts, with another learned potential, offered DFT one further path. The lowest product was also sought by a second search, from new starts.", "clusters": "A value “on a cluster” is the slab's in HSE06-D3(BJ), plus the named method's less HSE06-D3(BJ)'s on H17F3Si11Sn, which is cut from each structure around the reacting atoms, with H on its 17 cut bonds. A gas is its own cluster. Those runs are PySCF's, all-electron and scalar-relativistic (X2C), with density fitting and no counterpoise correction. The functionals are in x2c-TZVPPall with added diffuse functions, and the VV10 and rVV10 terms are evaluated on densities that were converged without them. Whatever the cluster leaves out, such as most of a molecule's binding by dispersion, stays the hybrid's. As a test of the cut, the change from r²SCAN+rVV10 to HSE06-D3(BJ) in the reaction energy differs by 0.03 eV between cluster and slab, or 2% of that value. In six steps of deposition, ωB97M-V's values on a cluster lay a mean 0.07 eV (6%) from its values on the whole slab in our DFT code, mostly binding more, and 0.19 eV (25%) for one adsorption.", "zero_point_terms": "They are harmonic, from the vibrations of 11 atoms at and around the reacting bonds, with all the others held. DFT's are from central differences of 0.03 Å, which soften the turning of an X–H, so that a free H₂'s or HF's reads up to about 200i cm⁻¹. "}, "known_errors": ["Against seven measured activation energies of eliminations from silanes, halodisilanes and germanes in the gas, r²SCAN+rVV10 with zero-point terms was off by 0.18 eV on average (8%), and missed our mark on the changes between like reactions (0.28 eV off, or about 100% of their mean size). On those molecules ωB97M-V (7%) and CCSD(T) (5%) met our marks. Taking SiF₂, SiCl₂, GeCl₂ or GeBr₂ out of a whole dimer on a perfect (100) terrace needed about twice the energy that their measured desorption temperatures imply (2.1 eV or 93% more, for an assumed prefactor of 10¹⁴ per second), which missed our mark, so a real face probably loses them by another route. These checks, and any counts of repeated searches, are from calculations in our DFT code, another code. The quickest 26 of 28 steps that were searched afresh in both codes had the same sort of outcome, though in one a search found only a part of the path. Their r²SCAN+rVV10 barriers and other energies differed by a mean 0.018 eV (under 2%), and by at most 0.05 eV but for two reaction energies (0.13 and 0.28 eV), whose searches probably found different products. The other 2 weren't compared.", "In a random 44 steps with a whole barrier, a harder search from another seed moved that by a mean 0.04 eV (3%), and lowered no highest saddle by over 0.05 eV, but in two it found only a barrier 0.3 or 0.5 eV (5 or 48%) higher. Of eight with a partial or stray path, it lowered one by 1.05 eV (75% of those barriers' mean). Of 11 with no barrier, it gave a saddle in one. ", "Energies are electronic ones, extrapolated to no smearing, with no zero-point, thermal or entropy terms and no spin–orbit coupling. They hold for this slab and coverage, and the slab's size wasn't varied for this case.", "A surface that earlier steps prepared may not be in its lowest form. "], "doubts": ["Some of these results are doubtful; see the notes after them."], "reacting_bonds": {"mechanism_searched": "The reacting Sn atom and its F₂ are drawn away from every atom that holds them.", "site_and_mechanism": "with its two neighbours drawn together", "bonds_to_break": ["Sn49–Si41", "Sn49–Si48"], "pairs_that_the_search_drew_together": ["Si41–Si48"]}, "outcome": "One saddle was found on the path. The step's largest rise is from the surface before the step to the products apart. The path's end is barely a minimum, and would hardly last.", "values": [{"quantity": "barrier, for a later part of the step", "definition": "The energy of the saddle less that of the surface before the step. The path itself starts 0.88 eV above the latter, and no barrier between those two was calculated.", "eV": {"r²SCAN+rVV10": 1.34, "HSE06-D3(BJ)": 1.44, "rev-vdW-DF2": 0.76, "RPBE": 0.51, "ωB97M-V on a cluster": 1.37}, "agreement": "The slab's 3 methods with dispersion span 0.68 eV, or 51% of r²SCAN+rVV10's value.", "zero_point_term_to_add_eV": {"r²SCAN+rVV10": -0.07}}, {"quantity": "reverse barrier, for a part of the step", "definition": "The energy of the saddle less that of the path's end.", "eV": {"r²SCAN+rVV10": 0.0, "HSE06-D3(BJ)": 0.04, "rev-vdW-DF2": -0.02, "RPBE": -0.01, "ωB97M-V on a cluster": 0.02}, "agreement": "The slab's 3 methods with dispersion lie on both sides of zero, and span 0.06 eV.", "zero_point_term_to_add_eV": {"r²SCAN+rVV10": -0.01}}, {"quantity": "largest rise", "definition": "Each method's own largest rise from one state to a later one, between the reactants and the products, among the states that it calculated. In r²SCAN+rVV10 it's from the surface before the step to the products apart.", "eV": {"r²SCAN+rVV10": 2.16, "HSE06-D3(BJ)": 2.21, "rev-vdW-DF2": 1.52, "RPBE": 0.62, "ωB97M-V on a cluster": 2.21}, "agreement": "The slab's 3 methods with dispersion span 0.69 eV, or 32% of r²SCAN+rVV10's value.", "zero_point_term_to_add_eV": {"r²SCAN+rVV10": -0.08}}, {"quantity": "reaction energy", "definition": "The energy of the products apart less that of the surface before the step. It's negative where the step releases energy. The surface after is the lowest of 2 relaxed forms.", "eV": {"r²SCAN+rVV10": 2.16, "HSE06-D3(BJ)": 2.21, "rev-vdW-DF2": 1.52, "RPBE": 0.62, "ωB97M-V on a cluster": 2.21}, "agreement": "The slab's 3 methods with dispersion agree on the sign, and span 0.69 eV, or 32% of r²SCAN+rVV10's value. RPBE, without dispersion, has the same sign as r²SCAN+rVV10.", "zero_point_term_to_add_eV": {"r²SCAN+rVV10": -0.08}}, {"quantity": "reaction energy before anything leaves", "definition": "The energy of the path's end less that of the surface before the step.", "eV": {"r²SCAN+rVV10": 1.34, "HSE06-D3(BJ)": 1.39, "rev-vdW-DF2": 0.78, "RPBE": 0.52, "ωB97M-V on a cluster": 1.35}, "agreement": "The slab's 3 methods with dispersion agree on the sign, and span 0.61 eV, or 46% of r²SCAN+rVV10's value. RPBE, without dispersion, has the same sign as r²SCAN+rVV10.", "zero_point_term_to_add_eV": {"r²SCAN+rVV10": -0.07}}, {"quantity": "desorption energy of what leaves", "definition": "The energy of the products apart less that of the path's end. It includes the surface's relaxation afterwards, and no barrier to it was searched for.", "eV": {"r²SCAN+rVV10": 0.81, "HSE06-D3(BJ)": 0.82, "rev-vdW-DF2": 0.74, "RPBE": 0.11, "ωB97M-V on a cluster": 0.86}, "agreement": "The slab's 3 methods with dispersion agree on the sign, and span 0.08 eV, or 10% of r²SCAN+rVV10's value. RPBE, without dispersion, has the same sign as r²SCAN+rVV10.", "zero_point_term_to_add_eV": {"r²SCAN+rVV10": -0.01}}], "notes": ["A separate search over sites and conformers found no product of this equation alone that lies more than 0.05 eV below this path's.", "No rate is given, since the barrier or the vibrations that were calculated don't support one."], "states": {"about": "All of these are r²SCAN+rVV10's, unless a key names another method. An atom's number is its place in the cell, and a bonded neighbour is any atom within about 1.3 times the sum of the covalent radii, which at a saddle can be a mere contact. Energies count from the surface before the step, with any arriving gas far away. An imaginary wavenumber is from DFT's curvature along a direction that the optimiser's model gave, so its size is roughly a lower limit. A slab's gap and edges are those of the whole thin slab at its k-points, surface states and underside included, so they aren't the material's own. Those points omit Γ, so they can overstate even the slab's gap, and serve only to compare states. Where a molecule has no bound empty level, its LUMO is a state of its box. The dipole is the whole cell's, and is positive where its positive end is on top. Bader's charges are left out where their basins were doubtful, and on a slab with covalent bonds between like atoms, where their signs can mislead. Hirshfeld's are on another scale, and are usually several times smaller. ", "in_order": [{"state": "the surface before the step", "is": "a minimum", "energy_eV": 0.0, "lengths_Å": {"Sn49–Si41": 2.57, "Sn49–Si48": 2.57, "Si41–Si48": 4.16}, "bonded_neighbours_Å": {"Si41": "Si50 2.33, Si37 2.35, Si34 2.37, Sn49 2.57", "Si48": "Si56 2.33, Si36 2.35, Si33 2.37, Sn49 2.57", "Sn49": "F81 1.91, F73 1.99, Si41 2.57, Si48 2.57"}, "hirshfeld_charges_e": {"Si41": -0.02, "Si48": -0.02, "Sn49": 0.47}, "gap_eV": {"r²SCAN+rVV10": 1.4, "HSE06-D3(BJ)": 1.85}, "band_edges_from_the_vacuum_eV": {"r²SCAN+rVV10": {"highest_filled": -6.92, "lowest_empty": -5.52}, "HSE06-D3(BJ)": {"highest_filled": -7.28, "lowest_empty": -5.43}}, "dipole_e_Å": -1.19}, {"state": "the path's start", "is": "a minimum", "energy_eV": 0.88, "lengths_Å": {"Sn49–Si41": 3.53, "Sn49–Si48": 4.46, "Si41–Si48": 3.84}, "other_bonds_since_the_reactants": "Si41–F73 and Sn49–F74 formed"}, {"state": "the saddle", "is": "a saddle", "energy_eV": 1.34, "lengths_Å": {"Sn49–Si41": 3.86, "Sn49–Si48": 4.86, "Si41–Si48": 3.01}, "bonded_neighbours_Å": {"Si41": "Si34 2.37, Si37 2.38, Si50 2.44", "Si48": "Si36 2.35, Si33 2.38, Si56 2.46", "Sn49": "F81 1.93, F73 2.05, F74 2.50"}, "hirshfeld_charges_e": {"Si41": 0.06, "Si48": 0.01, "Sn49": 0.62}, "gap_eV": {"r²SCAN+rVV10": 1.03, "HSE06-D3(BJ)": 1.45}, "dipole_e_Å": -0.49, "other_bonds_since_the_reactants": "Sn49–F74 formed"}, {"state": "the path's end", "is": "a minimum", "energy_eV": 1.34, "lengths_Å": {"Sn49–Si41": 3.95, "Sn49–Si48": 4.91, "Si41–Si48": 3.0}, "bonded_neighbours_Å": {"Si41": "Si37 2.36, Si34 2.37, Si50 2.44", "Si48": "Si36 2.36, Si33 2.38, Si56 2.47", "Sn49": "F81 1.93, F73 2.02, F74 2.54"}, "hirshfeld_charges_e": {"Si41": 0.04, "Si48": 0.02, "Sn49": 0.6}, "gap_eV": {"r²SCAN+rVV10": 0.96, "HSE06-D3(BJ)": 1.38}, "dipole_e_Å": -0.62, "other_bonds_since_the_reactants": "Sn49–F74 formed"}, {"state": "the surface after the step", "is": "a minimum", "lengths_Å": {"Si41–Si48": 3.06}, "bonded_neighbours_Å": {"Si41": "Si37 2.36, Si34 2.38, Si50 2.46", "Si48": "Si36 2.36, Si33 2.38, Si56 2.46"}, "hirshfeld_charges_e": {"Si41": 0.03, "Si48": 0.03}, "gap_eV": {"r²SCAN+rVV10": 0.92, "HSE06-D3(BJ)": 1.33}, "band_edges_from_the_vacuum_eV": {"r²SCAN+rVV10": {"highest_filled": -6.7, "lowest_empty": -5.78}, "HSE06-D3(BJ)": {"highest_filled": -7.04, "lowest_empty": -5.71}}, "dipole_e_Å": -0.93}, {"state": "the leaving gas", "is": "a molecule of SnF₂", "bonded_neighbours_Å": {"Sn49": "F73 1.94, F81 1.94"}, "hirshfeld_charges_e": {"Sn49": 0.64}, "homo_lumo_gap_eV": {"r²SCAN+rVV10": 4.4, "HSE06-D3(BJ)": 5.16}}]}, "structures": {"about": "Positions in Å of the reacting groups and the atoms that hold them, with the vacuum along +z. The minima and saddles are r²SCAN+rVV10's. The slab is periodic in its plane, so two bonded atoms may be printed a cell apart.", "the path's start": "Si33 0.04 5.37 12.45; Si34 2.69 8.18 12.44; Si36 2.67 2.81 12.34; Si37 5.42 5.36 12.22; Si41 4.27 6.86 13.56; Si48 1.52 4.19 13.85; Sn49 3.33 6.83 16.96; Si50 6.07 7.69 14.79; Si56 0.55 2.35 14.88; F73 3.68 6.01 14.95; F74 5.42 7.75 16.37; F81 2.75 8.37 15.92", "the saddle": "Si33 0.04 5.46 12.46; Si34 2.68 8.14 12.46; Si36 2.76 2.79 12.26; Si37 5.35 5.39 12.26; Si41 3.82 6.48 13.72; Si48 1.72 4.32 13.70; Sn49 3.24 6.95 17.50; Si50 5.74 7.48 14.84; Si56 0.67 2.44 14.89; F73 2.60 7.17 15.57; F74 5.33 7.79 16.43; F81 2.83 8.79 17.90", "the path's end": "Si33 0.03 5.47 12.46; Si34 2.68 8.14 12.46; Si36 2.76 2.79 12.26; Si37 5.36 5.38 12.25; Si41 3.83 6.46 13.68; Si48 1.72 4.33 13.70; Sn49 3.14 7.08 17.52; Si50 5.72 7.46 14.85; Si56 0.68 2.44 14.89; F73 2.51 7.54 15.66; F74 5.32 7.78 16.43; F81 3.04 8.91 18.11"}, "notes_on_the_results": {"doubts": ["The path's start lies 0.88 eV above the surface before the step. No path up to it was converged, so a higher saddle may lie there.", "At the path's start Si41–Sn49 and Si48–Sn49 parted already. No saddle was located for that, and one may lie higher.", "At the saddle none of the step's own bonds is clearly forming or breaking: each is either well beyond a bond's length or little changed by the unstable mode, in which F73 moves most. So it's either a very loose saddle or that of another motion on the way, such as a group's turning. Values that rest on it are this path's, and a better path may lie lower."]}, "run_times": ["search for the lowest product with the learned potential PET-MAD and D3(BJ), 2 runs (82 atoms): 118 to 196 s each on 16 vCPUs (AMD EPYC).", "relaxations with the learned potential PET-MAD and D3(BJ) (82 atoms): 220 s on 8 vCPUs (AMD EPYC).", "search for the step's paths with the learned potential PET-MAD and D3(BJ), 2 runs (82 atoms): 4,550 to 5,739 s each on 16 vCPUs (AMD EPYC).", "starts for a second search with the learned potential PET-MAD and D3(BJ), 2 runs (82 atoms): 157 to 261 s each on 8 vCPUs (AMD EPYC, Intel Xeon).", "searches for saddles and their ends with a learned potential, and not DFT, 2 runs (82 atoms): 45 to 63 s each on one shared H100.", "first guesses at the step's saddles with the learned potential PET-MAD and D3(BJ) (82 atoms): 223 s on 16 vCPUs (AMD EPYC).", "relaxations with a learned potential, and not DFT (79 atoms): 4 s on one shared H100.", "checks of the proposed structures with the learned potential PET-MAD and D3(BJ) (82 atoms): 25 s on 8 vCPUs (AMD EPYC).", "single points on a second search's paths with the learned potential PET-MAD and D3(BJ) (82 atoms): 34 s on 4 vCPUs (AMD EPYC).", "single points of a molecule or a capped cluster in HSE06-D3(BJ), ωB97M-V, r²SCAN+rVV10, in a triple-zeta basis, in PySCF, 4 runs (29 to 32 atoms): 470 to 708 s each on 16 vCPUs (AMD EPYC, Intel Xeon).", "single points of a molecule or a capped cluster in HSE06-D3(BJ), ωB97M-V, r²SCAN+rVV10, in a triple-zeta basis, in PySCF (3 atoms): 21 s on 8 vCPUs (AMD EPYC)."]}